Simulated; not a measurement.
{"stack_from_the_bottom_up": "Al3Nb(112) | 4 atomic planes of Ru(0001) | Al3Nb(112)", "subject": "The electrical resistance and the adhesion of a thin crystalline layer between two conductors, as at the floor of a via in a chip's wiring.", "series": ["Conductors on both sides of 4 atomic planes of Ru(0001) (what changes is the conductor, and with it the match of the lattices)", "Liners between two crystals of Al3Nb(112) (what changes is the liner, which is one sheet, a film of about 1 nm, or a few such films)"], "method": {"structure": "Plane-wave PAW r²SCAN in our DFT code, at 0 K, with a smooth cutoff centred on 450 eV and no spin–orbit coupling. The slab has 172 atoms and 83 Å², with vacuum beyond it and a dipole correction. Its crystals share one plane lattice, at which each bulk was relaxed along the normal. Each lead's outer planes keep that bulk's spacing, and the upper ones move as one block. The rest was relaxed with 10 k-points in the plane and 0.2 eV of Gaussian smearing, without spin.", "search": "The learned potentials PET-MAD-XS and PET-MAD proposed forms, in 405 relaxations and short anneals. Those varied each crystal's translation and twin, and the number of each lead's atoms at its face (by whole formula units), which come from or go to its bulk. 2 of 2 independent searches ended within 0.01 J/m² of PET-MAD's lowest. r²SCAN relaxed 3 forms, and the lowest that kept both leads' crystals whole is given. The faces, their terminations and orientation, and the repeat were chosen, and not searched. The interfaces were kept sharp, so mixing and reaction weren't tried.", "resistance": "Landauer transmission at zero bias between two semi-infinite perfect crystals, from plane-wave PAW DFT in our DFT code, in r²SCAN, PBEsol and LAK (the meta-GGA of Lebeda, Aschebrock and Kümmel), all on one structure. The junction's potential comes from a slab of 292 atoms, with about 15 Å or more of each crystal, k-points that span 57 Å or more, Fermi–Dirac occupations at 300 K and no search for lower electronic states. Each crystal's potential comes from a bulk run of its own. The plane waves fade out smoothly around 450 eV in r²SCAN, 360 eV in PBEsol and 570 eV in LAK. The conductance per area, G, is averaged over the electrons' energies at 300 K, with the atoms at rest, and is summed over 72 inequivalent k-points in r²SCAN, on a fixed mesh of 14×10. With G₁ and G₂ the perfect crystals' ballistic conductances, the specific resistance is 1/G − (1/G₁ + 1/G₂)/2, a formula that takes the arriving electrons' directions to be randomised. 1 fΩ m² is 10⁻¹⁵ Ω m².", "adhesion": "The work of adhesion parts two materials. A bare lead is left with a perfect, pure face, for which any atoms come from or go to its bulk, and a film stays on its other side. The stack has the same layers from both ends, so only its upper side was parted. Each half keeps the stack's plane lattice, and was shaken and relaxed by r²SCAN, with no search for reconstructions. The energies are single points with 22 k-points and 0.15 eV of smearing, extrapolated to none, each with a search for lower electronic states, which tries other magnetic orders in r²SCAN only. PBEsol and RPBE use r²SCAN's structures, scaled evenly to their own mean volume of the two leads."}, "checks_and_errors": {"resistance": "This method missed its lab check. On sharp joins of 27 pairs of elemental metals, the main method differed from the resistances measured in cold, mostly sputtered multilayers by a factor of 1.8 on average, with 16 too high, and several off by over threefold. A magnet counted by a quarter of the sum of its two spins' resistances. Without the 4 pairs that mix most in those samples the mean factor was 1.6. Where two pairs' measurements differ by over 75%, it ordered them rightly 83% of the time. Through a layer of h-BN it was many orders of magnitude under the one measurement, whose transferred sheet may not have been in clean contact. We found no usable measurement for a conducting liner, a residue or a compound's join. As a second code, SIESTA with TBtrans repeated 88 of our smaller junctions in PBEsol, on the same structures and by the same formula. Of those, 53 had a liner or residue, and 81 were drawn at random. It gave no result on 2 more. It hadn't finished 2 more. Our DFT code's whole resistance differed from SIESTA's by a median 1.9%, and by at most 17%.", "adhesion": "Works of adhesion missed our lab check, on 12 similar pairs, nearly all with Cu. Clean cells at 0 K differed from the measurements, most of which were made hot, by 99% of their size on average (10 too high).", "our_tests_of_these_stacks": "In 12 stacks, longer leads with refined k-points moved the resistance by under 4%, but by 9% through graphene. In eight, denser k-points moved the work by under 1%. Relaxing 4 Å more of each lead moved the work by up to 3%, and the resistance by up to 4% in six joins and by 5, 9 and 21% through three crystalline films. In 11 such stacks drawn at random, a search of twice the effort from another seed found a form over 0.01 J/m² lower once, by 0.08 J/m². The match matters more: Mo(001) | TiN(001) | Mo(001) had about three times the resistance and twice the adhesion with Mo[100] along TiN[110], atom for atom, as with their cube axes aligned, at 8:9 cells. ", "limits": "The film has no vacancies or grain boundaries, and its atoms are at rest, so it lacks a real film's own resistivity, and its resistance needn't rise with its thickness. A real liner is often amorphous, off its formula or oxidised. A small repeat has no widely spaced misfit dislocations, and fixes the crystals' orientation and strain."}, "layers_in_r²SCAN": {"lower Al3Nb": {"crystal": "D022", "surface_cells": 3, "principal_strains_in_the_plane_percent": [1.3, -1.3], "strain_along_the_normal_percent": 0.0}, "Ru": {"crystal": "hcp", "surface_cells": 13, "principal_strains_in_the_plane_percent": [2.7, -2.4], "height_from_its_lowest_atom_to_its_highest_A": 6.54, "mean_and_largest_distance_of_an_atom_from_its_crystal's_site_A": [0.06, 0.23], "least_angle_between_its_closest_rows_and_those_of_the_crystal_below_deg": 19}, "upper Al3Nb": {"crystal": "D022", "surface_cells": 3, "principal_strains_in_the_plane_percent": [1.3, -1.3], "strain_along_the_normal_percent": 0.0, "least_angle_between_its_closest_rows_and_those_of_the_crystal_below_deg": 19, "orientation": "the lower lead's"}, "atoms_added_to_the_lower_and_the_upper_lead's_perfect_face": [0, 0]}, "resistance": {"by_method": {"r²SCAN": {"specific_resistance_fOhm_m2": 10.1, "conductance_per_fOhm_m2": 0.04908, "perfect_crystal's_ballistic_conductance_per_fOhm_m2": 0.0972, "percent_of_channels_reflected": 49.5, "change_in_the_resistance_on_every_other_k_point_percent": -4.0}, "PBEsol": {"specific_resistance_fOhm_m2": 9.5, "conductance_per_fOhm_m2": 0.05246, "perfect_crystal's_ballistic_conductance_per_fOhm_m2": 0.105, "percent_of_channels_reflected": 49.8, "change_in_the_resistance_on_every_other_k_point_percent": -1.7}, "LAK": {"specific_resistance_fOhm_m2": 11.5, "conductance_per_fOhm_m2": 0.04485, "perfect_crystal's_ballistic_conductance_per_fOhm_m2": 0.0923, "percent_of_channels_reflected": 51.4, "program's_estimate_of_the_k_sum's_error_in_the_conductance_percent": 1.0}}, "range_across_methods_as_percent_of_their_mean": 19.0, "what_it_adds_to_a_via_of_10_by_10_nm_in_r²SCAN_ohm": 101}, "adhesion": {"Ru | upper Al3Nb": {"work_of_adhesion_J_m2": {"r²SCAN": 4.0, "PBEsol": 4.24, "RPBE": 3.4}, "work_functions_of_the_parted_faces_in_r²SCAN_eV": {"lower half": 5.0, "upper half": 4.29}}}, "with_copper_for_comparison": {"Cu(111) | 4 atomic planes of Ru(0001) | Cu(111)": {"specific_resistance_fOhm_m2": {"r²SCAN": 1.09, "PBEsol": 1.11, "LAK": 1.06}, "work_of_adhesion_J_m2": {"r²SCAN": 3.29, "PBEsol": 3.53, "RPBE": 2.54}}}, "bonds_and_charges_in_r²SCAN": {"lower Al3Nb | Ru": {"spacing_of_the_two_first_layers_A": 2.25, "their_ranges_of_heights_A": [0.18, 0.3], "pairs_of_the_two_materials": {"Al-Ru": {"shortest_A": 2.46, "within_3.19_A": {"per_nm2": 30.3, "mean_A": 2.72}}, "Nb-Ru": {"shortest_A": 2.46, "within_3.48_A": {"per_nm2": 14.5, "mean_A": 3.07}}}, "atoms_at_the_interface": {"lower Al3Nb": {"Al": {"atoms": 9, "mean_bader_charge_e": 0.78}, "Nb": {"atoms": 3, "mean_bader_charge_e": -0.11}}, "Ru": {"Ru": {"atoms": 13, "mean_bader_charge_e": -0.55}}}}, "Ru | upper Al3Nb": {"spacing_of_the_two_first_layers_A": 2.25, "their_ranges_of_heights_A": [0.3, 0.19], "pairs_of_the_two_materials": {"Ru-Al": {"shortest_A": 2.46, "within_3.19_A": {"per_nm2": 31.5, "mean_A": 2.74}}, "Ru-Nb": {"shortest_A": 2.46, "within_3.48_A": {"per_nm2": 14.5, "mean_A": 3.07}}}, "atoms_at_the_interface": {"Ru": {"Ru": {"atoms": 13, "mean_bader_charge_e": -0.55}}, "upper Al3Nb": {"Al": {"atoms": 9, "mean_bader_charge_e": 0.78}, "Nb": {"atoms": 3, "mean_bader_charge_e": -0.11}}}}, "the leads' deeper relaxed planes": {"lower Al3Nb": {"Al": {"atoms": 18, "mean_bader_charge_e": 0.18}, "Nb": {"atoms": 6, "mean_bader_charge_e": -0.53}}, "upper Al3Nb": {"Al": {"atoms": 18, "mean_bader_charge_e": 0.18}, "Nb": {"atoms": 6, "mean_bader_charge_e": -0.53}}}, "net_bader_charge_e_per_nm2": {"lower Al3Nb": 8.3, "Ru": -16.6, "upper Al3Nb": 8.3}}, "notes": ["In r²SCAN, PBEsol and LAK: a crystal has few channels. "], "structure": {"about": "The relaxed slab. Its first 24 atoms and its next 24 are perfect crystal, which the lower and the upper lead continue.", "cell_A": [[7.3361, 0.0, 0.0], [-2.8349, 11.2462, 0.0], [0.0, 0.0, 43.0]], "atoms_A": [["Nb", -0.07, 4.164, 8.794], ["Nb", 3.876, 7.912, 8.794], ["Nb", 3.321, 0.415, 8.794], ["Al", 4.587, 5.099, 8.795], ["Al", 1.197, 8.848, 8.795], ["Al", 0.642, 1.35, 8.795], ["Al", 2.609, 3.229, 8.793], ["Al", -0.781, 6.977, 8.793], ["Al", 3.165, 10.726, 8.793], ["Al", 1.903, 6.038, 8.794], ["Al", -1.487, 9.787, 8.794], ["Al", 5.293, 2.289, 8.794], ["Nb", 4.332, 3.366, 6.501], ["Nb", 0.941, 7.115, 6.501], ["Nb", -2.449, 10.864, 6.501], ["Al", 1.653, 4.301, 6.503], ["Al", -1.738, 8.05, 6.503], ["Al", 5.043, 0.553, 6.503], ["Al", -0.326, 2.431, 6.5], ["Al", 3.62, 6.18, 6.5], ["Al", 0.23, 9.929, 6.5], ["Al", -1.032, 5.241, 6.501], ["Al", 2.914, 8.989, 6.501], ["Al", 2.359, 1.492, 6.501], ["Al", -1.83, 9.459, 33.44], ["Al", 4.95, 1.961, 33.44], ["Al", 1.56, 5.71, 33.44], ["Al", -1.124, 6.649, 33.438], ["Al", 2.821, 10.398, 33.438], ["Al", 2.266, 2.901, 33.438], ["Al", 0.854, 8.52, 33.441], ["Al", 0.298, 1.022, 33.441], ["Al", 4.244, 4.771, 33.441], ["Nb", 3.533, 7.585, 33.44], ["Nb", 2.977, 0.087, 33.44], ["Nb", -0.413, 3.836, 33.44], ["Al", 1.104, 10.257, 35.732], ["Al", 0.549, 2.759, 35.732], ["Al", 4.495, 6.508, 35.732], ["Al", 1.811, 7.447, 35.731], ["Al", -1.58, 11.196, 35.731], ["Al", 5.201, 3.698, 35.731], ["Al", 3.789, 9.317, 35.734], ["Al", 3.233, 1.82, 35.734], ["Al", -0.157, 5.569, 35.734], ["Nb", -0.868, 8.382, 35.732], ["Nb", 5.912, 0.885, 35.732], ["Nb", 2.522, 4.633, 35.732], ["Ru", 1.404, 6.598, 18.149], ["Ru", -1.168, 5.789, 17.939], ["Ru", 3.5, 4.819, 17.942], ["Ru", 0.913, 4.037, 17.907], ["Ru", 5.748, 3.131, 17.934], ["Ru", 3.067, 2.279, 17.977], ["Ru", 0.511, 1.357, 17.984], ["Ru", 5.128, 0.623, 17.968], ["Ru", -0.243, 10.893, 17.942], ["Ru", 4.408, 10.052, 17.953], ["Ru", 1.929, 9.177, 17.932], ["Ru", -0.695, 8.355, 17.911], ["Ru", 4.042, 7.417, 17.848], ["Ru", 2.517, 7.771, 20.086], ["Ru", -0.163, 6.892, 20.099], ["Ru", 4.626, 6.003, 20.026], ["Ru", 2.015, 5.126, 20.091], ["Ru", -0.615, 4.307, 20.084], ["Ru", 4.177, 3.401, 20.054], ["Ru", 1.514, 2.551, 20.048], ["Ru", 6.293, 1.695, 20.069], ["Ru", 3.641, 0.83, 20.069], ["Ru", -1.773, 11.176, 20.062], ["Ru", 2.92, 10.358, 20.079], ["Ru", 0.379, 9.466, 20.071], ["Ru", 5.071, 8.608, 20.029], ["Ru", 1.437, 6.62, 22.142], ["Ru", -1.173, 5.743, 22.207], ["Ru", 3.615, 4.855, 22.134], ["Ru", 0.936, 3.975, 22.147], ["Ru", 5.717, 3.138, 22.204], ["Ru", 3.074, 2.28, 22.162], ["Ru", 0.533, 1.388, 22.154], ["Ru", 5.225, 0.57, 22.171], ["Ru", -0.189, 10.916, 22.164], ["Ru", 4.495, 10.052, 22.164], ["Ru", 1.938, 9.195, 22.184], ["Ru", -0.725, 8.345, 22.179], ["Ru", 4.067, 7.439, 22.148], ["Ru", 2.54, 7.708, 24.324], ["Ru", -0.048, 6.927, 24.29], ["Ru", 4.619, 5.958, 24.293], ["Ru", 2.048, 5.147, 24.084], ["Ru", -0.59, 4.329, 24.385], ["Ru", 4.148, 3.392, 24.321], ["Ru", 1.524, 2.569, 24.302], ["Ru", 6.381, 1.694, 24.279], ["Ru", 3.695, 0.854, 24.291], ["Ru", -1.677, 11.123, 24.264], ["Ru", 2.94, 10.389, 24.25], ["Ru", 0.385, 9.467, 24.256], ["Ru", 5.04, 8.615, 24.3], ["Al", 4.015, 7.155, 26.442], ["Al", 0.655, 10.768, 26.431], ["Al", 0.122, 3.196, 26.465], ["Al", 4.817, 4.276, 26.546], ["Al", 1.292, 8.01, 26.487], ["Al", 0.744, 0.566, 26.585], ["Al", -0.631, 6.068, 26.549], ["Al", 3.399, 9.835, 26.605], ["Al", 2.862, 2.368, 26.482], ["Nb", 2.115, 5.144, 26.544], ["Nb", -1.266, 8.925, 26.603], ["Nb", 5.431, 1.346, 26.616], ["Al", -0.336, 7.836, 28.855], ["Al", 6.435, 0.337, 28.876], ["Al", 3.064, 4.084, 28.827], ["Al", 0.359, 5.027, 28.825], ["Al", 4.319, 8.788, 28.859], ["Al", 3.743, 1.287, 28.844], ["Al", 2.334, 6.923, 28.811], ["Al", -1.049, 10.67, 28.841], ["Al", 5.731, 3.15, 28.844], ["Nb", 5.013, 5.987, 28.808], ["Nb", 1.623, 9.722, 28.833], ["Nb", 1.072, 2.231, 28.84], ["Al", 2.582, 8.646, 31.139], ["Al", 2.032, 1.151, 31.139], ["Al", 5.969, 4.902, 31.131], ["Al", 3.283, 5.839, 31.126], ["Al", -0.106, 9.588, 31.137], ["Al", 6.676, 2.093, 31.146], ["Al", 5.27, 7.712, 31.147], ["Al", 4.711, 0.219, 31.145], ["Al", 1.325, 3.969, 31.136], ["Nb", 0.61, 6.772, 31.129], ["Nb", 4.555, 10.525, 31.148], ["Nb", 3.999, 3.032, 31.138], ["Al", -0.555, 4.595, 15.79], ["Al", 2.809, 0.979, 15.802], ["Al", 3.338, 8.556, 15.769], ["Al", -1.356, 7.473, 15.685], ["Al", 2.169, 3.74, 15.746], ["Al", 2.719, 11.186, 15.648], ["Al", 4.092, 5.681, 15.685], ["Al", 0.065, 1.917, 15.628], ["Al", 0.599, 9.382, 15.751], ["Nb", 1.346, 6.606, 15.689], ["Nb", 4.726, 2.825, 15.63], ["Nb", -1.97, 10.403, 15.617], ["Al", 3.797, 3.914, 13.378], ["Al", 7.198, 0.166, 13.357], ["Al", 0.397, 7.665, 13.406], ["Al", 3.103, 6.723, 13.408], ["Al", 6.479, 2.961, 13.374], ["Al", -0.281, 10.463, 13.389], ["Al", 1.128, 4.826, 13.421], ["Al", 4.51, 1.079, 13.391], ["Al", 5.067, 8.6, 13.388], ["Nb", 5.785, 5.763, 13.425], ["Nb", 1.839, 2.027, 13.4], ["Nb", 2.389, 9.519, 13.393], ["Al", 0.88, 3.103, 11.094], ["Al", 1.43, 10.598, 11.094], ["Al", 4.829, 6.847, 11.102], ["Al", 0.179, 5.91, 11.108], ["Al", 3.568, 2.161, 11.096], ["Al", 4.122, 9.656, 11.087], ["Al", 5.528, 4.037, 11.086], ["Al", 1.586, 0.284, 11.088], ["Al", 2.138, 7.78, 11.097], ["Nb", 2.852, 4.978, 11.105], ["Nb", 6.244, 1.224, 11.085], ["Nb", -0.536, 8.718, 11.096]]}, "run_times": ["r²SCAN relaxation of a bulk crystal, in our DFT code (4 atoms): 16 s on 16 vCPUs (AMD EPYC).", "r²SCAN relaxation of a bulk crystal, in our DFT code (2 atoms): 7 s on 8 vCPUs (AMD EPYC).", "r²SCAN relaxation of the bulk crystals on their common plane lattice, in our DFT code (4 atoms): 403 s on 16 vCPUs (Intel Xeon).", "search for the stack's forms with the learned potentials PET-MAD-XS and PET-MAD, 2 runs (172 atoms): 1,124 to 1,373 s each on 16 vCPUs (Intel Xeon).", "r²SCAN relaxation of the stack, in our DFT code, 3 runs (172 atoms): 31 to 36 s each on one H100.", "r²SCAN single point, in our DFT code, 2 runs (112 to 172 atoms): 61 to 65 s each on one H100.", "r²SCAN relaxation of one of the parted halves, in our DFT code (112 atoms): 20 s on one H100.", "PBEsol relaxation of a bulk crystal, in our DFT code (4 atoms): 69 s on 16 vCPUs (Intel Xeon).", "PBEsol single point, in our DFT code, 2 runs (112 to 172 atoms): 29 to 50 s each on one H100.", "RPBE relaxation of a bulk crystal, in our DFT code (4 atoms): 21 s on 16 vCPUs (AMD EPYC).", "RPBE single point, in our DFT code, 2 runs (112 to 172 atoms): 36 to 43 s each on one H100.", "r²SCAN relaxation of one of the parted halves, in our DFT code (60 atoms): 83 s on 16 vCPUs (Intel Xeon).", "r²SCAN single point, in our DFT code (60 atoms): 1,019 s on 16 vCPUs (Intel Xeon).", "PBEsol single point, in our DFT code (60 atoms): 481 s on 16 vCPUs (Intel Xeon).", "RPBE single point, in our DFT code (60 atoms): 258 s on 16 vCPUs (AMD EPYC).", "r²SCAN transmission in our DFT code (292 atoms): 178 s on one H100.", "PBEsol transmission in our DFT code (292 atoms): 141 s on one H100.", "LAK transmission in our DFT code, 2 runs (292 atoms): 251 to 1,297 s each on one H100."]}